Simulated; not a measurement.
{"formula": "Cu3ZnSi", "space_group": "R-3m", "property": "Bader charges", "method": {"name": "r²SCAN, with Bader's analysis of the density", "program": "our DFT code", "known_error": "In our tests on over 100 crystals, our DFT code's and VASP's mean charges of an element differed by 0.01 e in the median, and by about 0.3 e at most, in perchlorates, where our DFT code's match a calculation with all the electrons."}, "notes": ["A Bader charge is not an oxidation state: in a salt it's usually smaller, and in an alloy it also counts how the atoms share the space.", "Our own script averages the atoms' charges, and gives any maximum of the density on a bond between two like atoms of a non-metal or metalloid to those atoms.", "Electrons between the atoms, as in an electride, count as an atom's unless the density has a maximum there."], "values": {"mean_charges_e": {"Cu": -0.16, "Zn": 0.27, "Si": 0.21}, "mean_basin_volumes_Å3": {"Cu": 12.3, "Zn": 13.8, "Si": 15.7}}, "structure": {"cell": {"a": 5.065, "c": 17.951}, "sites": [["Cu", "18h", 0.1645, 0.8355, 0.4384], ["Zn", "6c", 0, 0, 0.1126], ["Si", "6c", 0, 0, 0.3314]], "relaxed_in": "r²SCAN", "starting_structure": "a calculated one from the Alexandria database"}, "ground_state": {"method": "r²SCAN", "program": "our DFT code", "energy_above_hull_meV_per_atom": 77, "magnetic_order": "none"}, "run_times": {"this_property": ["Our DFT code, r²SCAN single point with Bader charges (10 atoms, 700 k-points): 29 s on 4 vCPUs (AMD EPYC)."]}}